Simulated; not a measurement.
{"formula": "AgInTeSe", "space_group": "Cc", "property": "point defect", "of": {"defect": "Te vacancy"}, "method": {"name": "HSE06 supercell at one k-point, with the atoms held where r²SCAN+rVV10 left them after a search in PBEsol, and corrected for its size", "program": "VASP 6.6.1, with our DFT code for the band gap and the permittivities, and pydefect 0.10.1 for the correction", "known_error": "Seven anion vacancies' levels were 0.5 eV from measured ones on average."}, "notes": ["The remaining notes are on the crystal's structure and ground state.", "r²SCAN+rVV10 puts Cu's and Ag's filled d levels too high, so such a compound's gap is typically 0.6 to 1.1 eV too narrow, and can close.", "With spin–orbit coupling a gap in r²SCAN+rVV10 is usually too narrow, so it needn't be nearer the real one than the gap without."], "caution": "Some of these results are doubtful; see the notes after them.", "structure": {"cell": {"a": 8.888, "b": 8.899, "c": 7.527, "beta": 125.23}, "sites": [["Ag", "4a", 0, 0.1396, 0], ["In", "4a", 0.0198, 0.383, 0.4984], ["Te", "4a", 0.135, 0.1214, 0.7482], ["Se", "4a", 0.1362, 0.3796, 0.2495]], "relaxed_in": "r²SCAN+rVV10", "starting_structure": "a calculated one from the Open Quantum Materials Database"}, "values": {"host_band_gap_eV": 0.92, "stable_charges": [2, 0], "further_charges_may_be_stable": true, "transition_levels": [{"charges": "+2/0", "above_valence_band_eV": 0.25, "below_conduction_band_eV": 0.67}]}, "ground_state": {"method": "r²SCAN+rVV10", "program": "our DFT code", "energy_above_hull_meV_per_atom": 7, "magnetic_order": "none"}, "notes_on_the_results": {"notes": ["Charges from +2 to −2 were calculated, in a supercell of 48 atoms whose images lie 11.7 Å apart. There, at one mean-value k-point, away from Γ, VASP relaxed 13 defect structures with PBEsol, and then, with r²SCAN+rVV10, the best at each charge that the defect held. A relaxation stops, often at its first step in the second functional, once it is predicted to gain under 4 meV more in the first or 8 meV in the second, and that gain is counted. One that runs out of steps may have up to 50 meV left. The size correction (after Kumagai and Oba) uses a static permittivity of 10.3 to 11.2 by axis, from our DFT code's perturbation theory with r²SCAN. That functional gives this crystal a direct gap of only 0.48 eV, so the permittivity is a rough one, from a coarse k-mesh that avoids the points of high symmetry.", "VASP then ran HSE06 on six of the defect's structures and on the perfect cell, with the atoms held. Those are the states that were stable in r²SCAN or might become so, and the hybrid hasn't tested any other charge. The valence-band top is the perfect cell's highest level, moved by r²SCAN's step from its k-point to the true top, and the gap of 0.9 eV is HSE06's by our DFT code. These values leave out spin–orbit coupling, which narrows the ground state's gap by 0.10 eV.", "As the Fermi level rises through the gap, the defect's charge goes from +2 to 0. (+2/0) lies 0.25 eV above the valence-band top and 0.67 eV below the conduction-band bottom. It takes more than one electron at once, and there the charge +1 lies at most 0.25 eV higher (which is what a free hole adds to the charge of 0), so the size of any negative U isn't known. No negative state was found to be stable in the gap (though the crossing (0/−1) lies only 0.49 eV inside the conduction band).", "Counting from the valence-band top, the study from r²SCAN+rVV10's energies, in the same gap, has (+2/0) at 0.09 eV.", "At a charge of +2, its 2 nearest Ag (at first 2.78 Å away) move about 0.55 Å outwards, and its 2 nearest In (at first 2.79 Å away) move about 0.85 Å outwards. At a charge of 0, its 2 nearest Ag (at first 2.78 Å away) move about 0.55 Å outwards, and its 2 nearest In (at first 2.79 Å away) move about 0.55 Å inwards.", "That near the valence-band top, and at so high a charge, (+2/0) may not lie in the gap at all, given the error of the correction for the cell's size."]}, "run_times": {"this_property": ["Our DFT code, r²SCAN single point, 2 runs (8 atoms): 12 s (36 k-points) and 30 s (180 k-points) on 4 vCPUs (AMD EPYC).", "Our DFT code, r²SCAN single point with band energies (8 atoms, 100 k-points, bands at 146 k-points): 18 s on 16 vCPUs (AMD EPYC).", "Our DFT code, r²SCAN single point with band energies (8 atoms, 100 k-points, bands at 5 k-points): 19 s on 4 vCPUs (AMD EPYC).", "Our DFT code, HSE06 single point with band energies (8 atoms, 75 k-points, bands at 1 k-point): 2.7 min on 16 vCPUs (AMD EPYC).", "Our DFT code, HSE06 single point (8 atoms, 75 k-points): 2.3 min on 16 vCPUs (AMD EPYC).", "Our DFT code, r²SCAN single point with band energies (8 atoms, 75 k-points, bands at 4 k-points): 14 s on 4 vCPUs (AMD EPYC).", "Our DFT code, r²SCAN DFPT permittivity and Born charges with their ground state (8 atoms, 32 k-points): 2.3 min on 16 vCPUs (AMD EPYC).", "Our DFT code, r²SCAN DFPT Γ-point phonons with their ground state (8 atoms, 32 k-points): 12 min on 16 vCPUs (AMD EPYC).", "pydefect, finite-size charge corrections, 22 runs: 2 to 3 s each on 4 vCPUs (AMD EPYC), summing to 45 s.", "Its runs, timed or not, include those on the perfect crystal, and the semilocal search for the defect's structures."]}}